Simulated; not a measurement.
{"formula": "Al2SnO4", "space_group": "Ama2", "property": "phonon spectrum", "method": {"name": "harmonic phonons by finite displacements in r²SCAN", "program": "The DFT code for the forces and phonopy 4.13 for the interpolation, with our own scripts for the force constants and sums", "known_error": "In our tests of r²SCAN on insulators without moments, the highest optical frequency at Γ, without any longitudinal shift, was typically 1.3% from the measured one (91 crystals) and the entropy at 298 K 1.2% (62), with nine in ten within about 6 and 4%, but one soft polar mode was 30% too low."}, "notes": ["The force constants are from frozen waves at 6 distinct wavevectors, on a superlattice that is at least 10 Å across.", "The LO–TO splitting is from Born charges and ε∞ found by perturbation theory with r²SCAN.", "The optical frequencies at Γ are without the shift of the longitudinal modes.", "The sums over the modes are given whether or not the crystal survives to each temperature, and leave out anharmonicity and thermal expansion.", "An instability between the calculated wavevectors could be missed, as could a weak one to a uniform strain.", "The Debye temperature is that of a Debye spectrum with the same mean frequency, and can lie far from the usual one, which rests on the sound waves.", "The dispersion's lines are in the reciprocal axes of the conventional cell, and run from Γ up to the wave that doubles the primitive cell. A point with * is interpolated, which is least sure for the lowest branches, and can make a real mode imaginary. At ζ = 0 the longitudinal modes have their shift for that direction.", "Wavevectors q are in the reciprocal axes of the conventional cell. After ≡ comes the shortest equivalent one.", "The values leave out spin–orbit coupling.", "The remaining notes are on the crystal's structure and ground state.", "The gap in r²SCAN is typically 20 to 30% too narrow, by our tests."], "structure": {"cell": {"a": 8.311, "b": 9.404, "c": 5.036}, "sites": [["Al", "8c", 0.0533, 0.1704, 0], ["Sn", "4b", 0.25, 0.051, 0.4803], ["O", "4a", 0, 0, 0.0947], ["O", "4b", 0.25, 0.1839, 0.1405], ["O", "8c", 0.0666, 0.1977, 0.6534]], "relaxed_in": "r²SCAN", "starting_structure": "a calculated one, made by putting other elements into a structure from the Materials Project or the Crystallography Open Database and relaxing it with the learned potential PET-OMat"}, "values": {"has_imaginary_modes": false, "highest_frequency_cm-1": 994, "optical_frequencies_at_gamma_cm-1": [72, 81, 107, 130, 133, 143, 147, 185, 189, 223, 240, 291, 298, 304, 309, 346, 357, 366, 376, 415, 431, 445, 463, 484, 519, 544, 578, 624, 627, 631, 683, 758, 767, 774, 783, 793, 820, 926, 934], "highest_longitudinal_frequency_at_gamma_cm-1": 994, "frequencies_at_zone_boundary_cm-1": {"q = (0, 0, 1) ≡ (0, 1, 0)": [43, 71, 91, 96, 122, 122, 133, 141, 165, 201, 214, 230, 242, 245, 248, 264, 292, 296, 301, 316, 365, 379, 429, 436, 444, 467, 540, 543, 555, 570, 588, 592, 628, 688, 768, 774, 783, 788, 798, 847, 955, 971], "q = (1/2, 0, 0)": [48, 48, 68, 68, 117, 117, 120, 120, 159, 159, 172, 172, 246, 246, 273, 273, 317, 317, 365, 365, 380, 380, 429, 429, 446, 446, 508, 508, 561, 561, 628, 628, 676, 676, 768, 768, 783, 783, 840, 840, 932, 932], "q = (1/2, 0, 1) ≡ (1/2, 1, 0)": [70, 70, 74, 74, 114, 114, 128, 128, 186, 186, 224, 224, 246, 246, 268, 268, 273, 273, 322, 322, 371, 371, 417, 417, 480, 480, 523, 523, 569, 569, 588, 588, 659, 659, 772, 772, 785, 785, 817, 817, 964, 964], "q = (0, 1/2, 1/2)": [73, 76, 90, 92, 107, 112, 129, 135, 141, 144, 198, 223, 236, 253, 266, 285, 297, 311, 334, 335, 339, 389, 402, 404, 428, 469, 502, 518, 535, 574, 601, 644, 679, 717, 761, 767, 793, 806, 818, 826, 936, 949], "q = (1/2, 1/2, 1/2)": [74, 81, 88, 91, 107, 120, 128, 133, 138, 144, 214, 219, 234, 251, 272, 273, 295, 311, 312, 352, 374, 382, 386, 421, 431, 432, 510, 522, 551, 555, 619, 642, 678, 703, 764, 766, 800, 801, 821, 824, 942, 943]}, "dispersion_cm-1": {"(ζ, 0, 0)": {"ζ = 0": [0, 0, 0, 77, 81, 107, 133, 143, 147, 185, 185, 189, 223, 240, 291, 299, 304, 309, 346, 366, 376, 387, 415, 431, 462, 463, 484, 519, 544, 578, 624, 631, 671, 683, 759, 774, 783, 793, 820, 851, 930, 934], "ζ = 1/4*": [28, 36, 50, 81, 82, 113, 127, 133, 154, 175, 180, 181, 234, 244, 276, 287, 311, 319, 350, 372, 377, 382, 418, 433, 452, 455, 493, 518, 548, 573, 625, 630, 672, 681, 762, 773, 783, 788, 828, 848, 930, 934], "ζ = 1/2": [48, 48, 68, 68, 117, 117, 120, 120, 159, 159, 172, 172, 246, 246, 273, 273, 317, 317, 365, 365, 380, 380, 429, 429, 446, 446, 508, 508, 561, 561, 628, 628, 676, 676, 768, 768, 783, 783, 840, 840, 932, 932]}, "(0, ζ, 0)": {"ζ = 0": [0, 0, 0, 72, 90, 107, 130, 133, 143, 150, 185, 195, 223, 240, 291, 298, 304, 309, 346, 357, 368, 376, 419, 431, 445, 484, 519, 519, 544, 579, 624, 627, 631, 698, 758, 767, 774, 783, 820, 832, 926, 994], "ζ = 1/2*": [34, 47, 74, 100, 101, 116, 123, 138, 139, 183, 194, 215, 233, 243, 250, 289, 300, 308, 321, 345, 361, 377, 429, 437, 441, 487, 495, 534, 566, 580, 597, 618, 628, 694, 766, 769, 780, 784, 807, 835, 943, 984], "ζ = 1": [43, 71, 91, 96, 122, 122, 133, 141, 165, 201, 214, 230, 242, 245, 248, 264, 292, 296, 301, 316, 365, 379, 429, 436, 444, 467, 540, 543, 555, 570, 588, 592, 628, 688, 768, 774, 783, 788, 798, 847, 955, 971]}, "(0, 0, ζ)": {"ζ = 0": [0, 0, 0, 72, 81, 115, 130, 133, 143, 147, 189, 207, 223, 240, 291, 298, 309, 315, 346, 357, 366, 380, 415, 445, 452, 463, 484, 521, 561, 578, 624, 627, 683, 683, 758, 767, 774, 793, 820, 859, 926, 934], "ζ = 1/2*": [69, 73, 90, 96, 108, 122, 128, 138, 163, 165, 184, 190, 214, 254, 269, 273, 301, 327, 335, 341, 372, 376, 381, 416, 433, 457, 507, 523, 524, 569, 601, 645, 677, 729, 762, 766, 796, 797, 823, 829, 936, 944], "ζ = 1": [43, 71, 91, 96, 122, 122, 133, 141, 165, 201, 214, 230, 242, 245, 248, 264, 292, 296, 301, 316, 365, 379, 429, 436, 444, 467, 540, 543, 555, 570, 588, 592, 628, 688, 768, 774, 783, 788, 798, 847, 955, 971]}}, "density_of_states": {"bin_width_cm-1": 50, "percent_of_modes": [1, 9, 11, 5, 8, 6, 8, 6, 6, 3, 6, 4, 4, 3, 1, 9, 5, 0, 3, 2]}, "mean_frequency_cm-1": 421, "mean_frequency_by_element_cm-1": {"Al": 475, "Sn": 124, "O": 469}, "debye_temperature_of_the_mean_frequency_K": 808, "widest_gap_cm-1": 67, "branch_groups": [{"branches": 34, "range_cm-1": [0, 738], "kinetic_energy_percent": {"O": 53, "Al": 30, "Sn": 18}}, {"branches": 6, "range_cm-1": [758, 859], "kinetic_energy_percent": {"O": 75, "Al": 25}}, {"branches": 2, "range_cm-1": [926, 994], "kinetic_energy_percent": {"O": 79, "Al": 21}}], "zero_point_energy_meV_per_atom": 78.3, "vibrational_free_energy_meV_per_atom": {"50 K": 78, "100 K": 76, "200 K": 68, "298 K": 52, "600 K": -29, "1000 K": -189}, "vibrational_entropy_J_per_K_mol_atoms": {"50 K": 1.5, "100 K": 5.0, "200 K": 12.1, "298 K": 18.2, "600 K": 32.4, "1000 K": 44.3}, "isochoric_heat_capacity_J_per_K_mol_atoms": {"50 K": 3.1, "100 K": 7.2, "200 K": 13.5, "298 K": 17.5, "600 K": 22.4, "1000 K": 23.9}, "isochoric_specific_heat_at_298_K_J_per_g_K": 0.517, "mean_on_site_force_constant_N_per_m": {"Al": 444, "Sn": 161, "O": 270}, "rms_displacement_along_one_axis_at_298_K_Å": {"Al": 0.079, "Sn": 0.092, "O": 0.099}, "rms_displacement_along_one_axis_at_0_K_Å": {"Al": 0.045, "Sn": 0.039, "O": 0.059}, "rms_displacement_by_axis_at_298_K_Å": {"Al": {"a": 0.078, "b": 0.085, "c": 0.074}, "Sn": {"a": 0.095, "b": 0.088, "c": 0.095}, "O": {"a": 0.103, "b": 0.102, "c": 0.09}}}, "ground_state": {"method": "r²SCAN", "program": "dft", "energy_above_hull_meV_per_atom": 82, "magnetic_order": "none"}, "notes_on_the_results": {"notes": ["The zone's boundary is listed only where a wave doubles the cell. The softest mode there has 72% of its kinetic energy on Sn, 15% on O and 13% on Al, and moves the atoms mostly along c. Sn moves furthest."]}, "run_times": {"this_property": ["r²SCAN single point, 25 runs (14 atoms, 64 k-points): 12 to 24 s each on 4 vCPUs (AMD EPYC), summing to 6.7 min.", "r²SCAN single point, 78 runs (28 atoms, 32 k-points): 7 to 13 s each on 16 vCPUs (AMD EPYC), summing to 13 min.", "r²SCAN DFPT permittivity and Born charges with their ground state (14 atoms, 48 k-points, further k-points of its own for the field's response): 11 s on 16 vCPUs (AMD EPYC).", "phonopy, phonon spectrum and thermal properties from given force constants (14 atoms): 4 s on 4 vCPUs (AMD EPYC).", "phonopy, phonon density of states from given force constants (14 atoms): 3 s on 4 vCPUs (AMD EPYC).", "phonopy, phonon dispersion from given force constants (14 atoms): 2 s on 4 vCPUs (AMD EPYC).", "Together these used 3.9 vCPU-hours."]}}